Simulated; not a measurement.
{"formula": "Cr2NiB2", "space_group": "Immm", "property": "vacancy", "of": {"defect": "B vacancy", "charge": 0}, "method": {"name": "r²SCAN supercell, relaxed in a fixed cell", "program": "dft", "known_error": "In 25 pure metals the vacancy's energy was 0.3 eV from the measured one on average and up to 1.1 eV off, and five vacancies other than O's in compounds with a gap were 0.2 to 1.1 eV too low; no alloy or metallic compound was checked, and of magnetic compounds only two oxides, whose O vacancies were 0.3 and 0.9 eV too high."}, "notes": ["It is in an antiferromagnetic supercell of 95 atoms that repeats every 10.0 Å.", "In the compound the chemical potential of B is at most its element's, and wherever it is lower, the vacancy costs less by as much.", "This functional tends to spread holes that may really be localised, with a distortion and a deep level, and no starting structure was made to localise a single one.", "Only the neutral defect was calculated, though in a crystal with a gap a charged one may cost less.", "The remaining notes are on the crystal's structure and ground state.", "r²SCAN puts the magnetic metals Cr, Fe and Co too low in energy beside many of their compounds, so one that has been made can seem unstable, most of all where that element is among its competing phases.", "r²SCAN can choose the wrong magnetic order, or give one to a crystal that really has none."], "caution": "The crystal's structure or ground state is in some doubt; see the notes after the results.", "values": {"formation_energy_with_its_atom_put_in_its_element_eV": 2.01, "the_same_with_no_atom_moved_eV": 2.12, "element_as": "α-rhombohedral B (space group R-3m)", "change_of_net_moment_muB": null}, "structure": {"cell": {"a": 2.968, "b": 4.452, "c": 6.874}, "sites": [["Cr", "4i", 0, 0, 0.2989], ["Ni", "2b", 0, 0.5, 0.5], ["B", "4g", 0, 0.3065, 0]], "relaxed_in": "r²SCAN", "starting_structure": "a guess, made by putting other elements into another crystal's structure, and relaxing or resizing it with learned potentials"}, "ground_state": {"method": "r²SCAN", "program": "dft", "energy_above_hull_meV_per_atom": 7, "magnetic_order": "antiferromagnetic"}, "notes_on_the_results": {"notes": ["Relaxing moves the nearest atoms: 1 B by 0.08 Å outwards; 2 Ni by 0.05 Å inwards.", "It has no net moment in this cell, where both spins share an odd number of electrons equally, though a lone vacancy would have at least one unpaired. The crystal's gap in r²SCAN is 0.29 eV, and the vacancy leaves 1.0 holes in the valence band or near it. Electrons or holes crowd the band of so small a cell, and an estimate of that, 0.05 eV, has been taken off the energy.", "A learned potential (PET-OMat) gave DFT its first guess, and found no other low minimum by pushing the atoms around this vacancy.", "The remaining notes are on the crystal's structure and ground state.", "Calculated moments can open a gap as narrow as this crystal's in one that is really a metal, as r²SCAN's do in TaSe₂, though a real gap may also be wider."]}, "run_times": {"this_property": ["The learned potential PET-OMat, relaxations of a supercell with a vacancy (94 atoms, 1 defect position): 34 s on 16 vCPUs (AMD EPYC).", "r²SCAN relaxation in a fixed cell, 2 runs (12 k-points, spin-polarised, 5 steps): 1.8 min (94 atoms) and 2.8 min (95 atoms) on 16 vCPUs (Intel Xeon).", "r²SCAN single point, 4 runs (spin-polarised): from 17 s (5 atoms, 912 k-points) to 6.5 min (94 atoms, 48 k-points) on 16 vCPUs, summing to 9.6 min.", "r²SCAN single point (5 atoms, 228 k-points, spin-polarised): 19 s on 4 vCPUs (Intel Xeon).", "Together these used 3.9 vCPU-hours.", "Its runs, timed or not, include those on the perfect crystal, but not any shared ones behind its element's energy."]}}